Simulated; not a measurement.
{"formula": "Y2Zn16Ga", "space_group": "R3m", "property": "orbital make-up of the electronic states", "method": {"name": "r²SCAN, with Löwdin's projections of the states", "program": "our DFT code", "known_error": "In our tests on 61 crystals, our DFT code and VASP agreed within 0.05 eV on a centre and 1 point on a share nine times in ten, but another choice of orbitals often changes a share by 10 to 60% of itself, and typically moves a centre by 0.1 eV, or by 0.3 for an early metal's d and 0.7 for a metal's p."}, "notes": ["Our DFT code projects the states on free atoms' orbitals, made orthogonal by Löwdin's method, and our own script averages over energy, so counts and shares are approximate.", "A shell's centre is the mean energy of the middle 80% of its filled states, over all its element's atoms, and its marks are the means around their 10% and 90% points. Its count includes its share of the bonds, so a formally empty shell has one too.", "In our tests against measurement (in arXiv:1505.05245 and arXiv:2007.11150), r²SCAN put the d states of Zn and Cd 1.6 to 3.2 eV too high.", "Energies are from the Fermi level, and states are counted down to −17 eV. A shell may have gaps between its marks, so its centre is a mean and needn't be a level. Weight in a distant band can pull a mark far out, and the centre too.", "Densities of states are of both spins, and are converged to about 5%, except beside narrow peaks and in dips. Those at the Fermi level are averaged over about 0.1 eV, so beside a steep edge they take in its tail.", "The d shell of Y is wide enough to take in part of the neighbours' states, so its weight in the filled states and at the Fermi level can be too high."], "caution": "Some of these results are doubtful; see the notes after them.", "structure": {"cell": {"a": 8.892, "c": 12.928}, "sites": [["Y", "3a", 0, 0, 0], ["Y", "3a", 0, 0, 0.3315], ["Zn", "3a", 0, 0, 0.5686], ["Zn", "9b", 0.1626, 0.8374, 0.1535], ["Zn", "9b", 0.1641, 0.8359, 0.4988], ["Zn", "9b", 0.1725, 0.8275, 0.8448], ["Zn", "18c", 0, 0.2996, 0.6654], ["Ga", "3a", 0, 0, 0.7658]], "relaxed_in": "r²SCAN", "starting_structure": "a calculated one from the Alexandria database"}, "values": {"filled_shells": {"Y 4d": {"electrons_per_atom": 3.0, "centre_eV": -2.29, "lower_mark_eV": -6.9, "upper_mark_eV": -0.5}, "Zn 3d": {"electrons_per_atom": 10.0, "centre_eV": -7.94, "lower_mark_eV": -8.7, "upper_mark_eV": -7.4}, "Ga 4s": {"electrons_per_atom": 1.6, "centre_eV": -6.84, "lower_mark_eV": -10.4, "upper_mark_eV": -2.8}, "Ga 4p": {"electrons_per_atom": 3.5, "centre_eV": -3.72, "lower_mark_eV": -8.6, "upper_mark_eV": -0.9}}, "states_at_the_fermi_level_per_eV_per_atom": 0.18, "mean_states_per_eV_per_atom_in_ranges_from_the_fermi_level": {"−1.5 to 0 eV": 0.29, "−0.3 to 0 eV": 0.18, "0 to 0.3 eV": 0.19, "0 to 1.5 eV": 0.23}, "shares_at_the_fermi_level_percent": {"Y 4d": 30, "Ga 4p": 5, "Zn 3d": 2, "Ga 4s": 1, "the rest": 61}, "states_at_the_fermi_level_per_eV_per_atom_of_its_element": {"Y 4d": 0.51, "Zn 3d": 0.005, "Ga 4s": 0.026, "Ga 4p": 0.17}}, "ground_state": {"method": "r²SCAN", "program": "our DFT code", "energy_above_hull_meV_per_atom": 4, "magnetic_order": "none"}, "notes_on_the_results": {"notes": ["Within 1.5 eV of the Fermi level the density of states, per eV and atom and averaged over about 0.1 eV, is highest (0.41) at the upper end of that range. Within 1.5 eV of the Fermi level it is lowest (0.17) at −0.05 eV.", "The rest of the states lies in shells that aren't named, such as most elements' outer s, or in no orbital, as between the atoms. At the Fermi level it is so large that the named shells are a poor description. Most metals' empty p shells aren't projected on, so their neighbours' counts and shares take in part of that weight."]}, "run_times": {"this_property": ["Our DFT code, r²SCAN single point with density of states (19 atoms, 6×6×6 k-mesh, 10×10×10 k-mesh for the density of states): 67 s on 16 vCPUs (AMD EPYC)."]}}